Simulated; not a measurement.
{"formula": "Np(HPO3)2", "space_group": "P-3m1", "property": "electric field gradients and quadrupole couplings", "method": {"name": "r²SCAN+rVV10", "program": "dft", "known_error": "In our tests on 74 crystals, none a known magnet or with a U, 83 quadrupole couplings lay typically 10% from the measured ones, but small ones can be far off, and in four salts with nearly degenerate d orbitals Fe's Mössbauer splittings were mostly 1.6 to 3 times too large."}, "notes": ["The gradients are for atoms at rest. Vzz is the tensor's principal value of largest size. A coupling is the size of eQVzz/h, for the isotope's tabulated quadrupole moment Q (Stone, IAEA, INDC(NDS)-0833, 2021).", "Spin–orbit coupling is left out, which can move the gradients at and beside Np. In our tests it moved some heavy elements' by next to nothing, and Bi's in Bi₂Se₃ by over half.", "The gradients are those of the magnetic state, whose order, uneven filling of the orbitals or slight distortion can give a site a gradient or an asymmetry that the structure's symmetry forbids. Where it makes a site's atoms differ, the largest is given. An NQR line leaves out the hyperfine field of that order, which would split it.", "Our tests had no ²H. Where water or a CH₃, NH₃ or NH₄ group turns, a measured coupling is an average, and can be far smaller.", "The remaining notes are on the crystal's structure and ground state.", "A partly filled 5f shell has several states in r²SCAN, and a calculation can end in one that is up to 0.1 eV per atom above the lowest, with another gap and another ranking of the magnetic orders.", "The ground state's moments on neptunium are the spins alone, without the orbital moments that spin–orbit coupling brings. The real moments on neptunium, and their order, may be quite different, or they may vanish.", "r²SCAN puts the filled 5f levels of neptunium too high and the empty ones too low, so the real gap may be much wider than r²SCAN's, as it was by 1.5 to 2 eV in our tests of three dioxides.", "r²SCAN+rVV10 can choose the wrong magnetic order, or give one to a crystal that really has none."], "caution": "The crystal's structure or ground state is in some doubt; see the notes after the results.", "structure": {"cell": {"a": 5.715, "c": 5.236}, "sites": [["Np", "1a", 0, 0, 0], ["H", "2d", "1/3", "2/3", 0.5902], ["P", "2d", "1/3", "2/3", 0.3232], ["O", "6i", 0.1859, 0.8141, 0.2386]], "relaxed_in": "r²SCAN+rVV10", "starting_structure": "a calculated one, made by putting other elements into a structure from the Materials Project or the Crystallography Open Database and relaxing it with the learned potential PET-OMat"}, "values": {"sites": {"Np": {"Vzz_1e21_V_per_m2": null}, "H": {"Vzz_1e21_V_per_m2": 1.73, "asymmetry": 0.0, "isotope": "2H", "quadrupole_coupling_size_MHz": 0.119, "highest_NQR_line_MHz": 0.09}, "P": {"Vzz_1e21_V_per_m2": -2.7, "asymmetry": 0.0}, "O": {"Vzz_1e21_V_per_m2": 8.7, "asymmetry": 0.07, "Vzz_axis": "towards a neighbouring P", "isotope": "17O", "quadrupole_coupling_size_MHz": 5.39, "highest_NQR_line_MHz": 1.61}}}, "ground_state": {"method": "r²SCAN+rVV10", "program": "dft", "energy_above_hull_meV_per_atom": null, "magnetic_order": "ferromagnetic", "kind_of_order_is_decided_in_this_method": false}, "notes_on_the_results": {"notes": ["In 10²¹ V/m², Vzz comes out as +15.9 (asymmetry 0.00) at Np. That isn't given as a value, since the f shell may be partly filled, and this calculation can't be relied on for which of its orbitals are filled.", "Among the atoms of O, Vzz lies along 3 different directions.", "By Löwdin's projections, O's p orbital along the axis of Vzz holds 1.52 electrons, and the two across it 1.76 each on average. These counts move charge from anions to cations, so they compare only between sites with like neighbours, and to about 0.03 electron. In our tests such counts followed large changes of a gradient, but not always those of about 10%.", "The remaining notes are on the crystal's structure and ground state.", "The magnetic order is undecided, since the lowest states are too close to rank with confidence.", "The crystal's relaxation moved far from the starting structure.", "The gap can differ in other magnetic orders that lie close in energy.", "The f electrons can settle in several states here, and a plain start needn't reach the lowest. So after a first relaxation and search of the magnetic orders, the DFT code searched for it, on coarse settings and with no symmetry imposed. The r²SCAN+rVV10 structure and order were then found again, starting from that search's orbitals, which have less symmetry than the structure that is given, as the final ones may. A lower state may still exist, as in a larger cell. The crystal isn't compared with competing phases, since their orbitals weren't searched in that way. The ground state wasn't run with spin–orbit coupling."]}, "run_times": {"this_property": ["r²SCAN+rVV10 single point with electric field gradients (11 atoms, 256 k-points, spin-polarised): 4.7 min on 4 vCPUs (Intel Xeon).", "r²SCAN+rVV10 single point (11 atoms, 256 k-points, spin-polarised): 3.8 min on 4 vCPUs (Intel Xeon).", "Together these used 34 vCPU-minutes."]}}